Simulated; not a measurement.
{"formula": "Sr2WO5", "space_group": "C2/c", "property": "Bader charges", "method": {"name": "r²SCAN, with Bader's analysis of the density", "program": "our DFT code", "known_error": "In our tests on over 100 crystals, our DFT code's and VASP's mean charges of an element differed by 0.01 e in the median, and by about 0.3 e at most, in perchlorates, where our DFT code's match a calculation with all the electrons."}, "notes": ["A Bader charge is not an oxidation state: in a salt it's usually smaller, and in an alloy it also counts how the atoms share the space.", "Our own script averages the atoms' charges, and gives any maximum of the density on a bond between two like atoms of a non-metal or metalloid to those atoms.", "The values leave out spin–orbit coupling.", "The remaining notes are on the crystal's structure and ground state.", "The gap in r²SCAN is typically 20 to 30% too narrow, by our tests."], "caution": "The crystal's structure or ground state is in some doubt; see the notes after the results.", "values": {"mean_charges_e": {"Sr": 1.63, "W": 3.17, "O": -1.29}, "mean_basin_volumes_Å3": {"Sr": 17.2, "W": 8.7, "O": 14.8}}, "structure": {"cell": {"a": 11.365, "b": 5.675, "c": 7.717, "beta": 109.68}, "sites": [["Sr", "8f", 0.172, 0.474, 0.3356], ["W", "4a", 0, 0, 0], ["O", "4e", 0, 0.0697, 0.25], ["O", "8f", 0.1267, 0.2361, 0.5881], ["O", "8f", 0.129, 0.2256, 0.0394]], "relaxed_in": "r²SCAN", "starting_structure": "a calculated one from the Alexandria database"}, "ground_state": {"method": "r²SCAN", "program": "our DFT code", "energy_above_hull_meV_per_atom": 64, "magnetic_order": "none"}, "notes_on_the_results": {"notes": ["The remaining notes are on the crystal's structure and ground state.", "The crystal lies 64 meV per atom above another structure of this formula, one from our own calculations in space group C2/m.", "Another structure of this formula, one from the Materials Project in space group Pnma, lies 51 meV per atom below the crystal."]}, "run_times": {"this_property": ["Our DFT code, r²SCAN single point with Bader charges (16 atoms, 192 k-points): 10 s on 16 vCPUs (AMD EPYC)."]}}